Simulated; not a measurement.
{"formula": "C24H12F8I2N6O2", "space_group": "P-1", "property": "band gap", "method": {"name": "HSE06, without phonons or spin–orbit coupling, but for the values that name the coupling", "program": "dft", "known_error": ""}, "notes": ["The change that spin–orbit coupling makes to the gap is from HSE06 made self-consistent with it.", "Coordinates of k are in the reciprocal axes of the conventional cell."], "values": {"band_gap_eV": 2.73, "gap_type": "direct", "valence_top_at": "zone-boundary point k = (0.5, 0.5, 0)", "conduction_bottom_at": "zone-boundary point k = (0.5, 0.5, 0)", "least_direct_gap_eV": 2.73, "band_gap_with_spin_orbit_eV": 2.7, "least_direct_gap_with_spin_orbit_eV": 2.7}, "structure": {"cell": {"a": 5.617, "b": 10.1, "c": 11.442, "alpha": 77.43, "beta": 77.69, "gamma": 81.62}, "sites": [["C", "2i", 0.0034, 0.0864, 0.2749], ["C", "2i", 0.0432, 0.6181, 0.5884], ["C", "2i", 0.0824, 0.6025, 0.2757], ["C", "2i", 0.1285, 0.4633, 0.3221], ["C", "2i", 0.1336, 0.9962, 0.6269], ["C", "2i", 0.2304, 0.9457, 0.8562], ["C", "2i", 0.2535, 0.6748, 0.1904], ["C", "2i", 0.3295, 0.0531, 0.647], ["C", "2i", 0.361, 0.403, 0.2773], ["C", "2i", 0.3785, 0.0269, 0.7639], ["C", "2i", 0.4685, 0.5247, 0.8093], ["C", "2i", 0.481, 0.613, 0.1443], ["H", "2i", -0.016, 0.7253, 0.5561], ["H", "2i", 0.1584, 0.1306, 0.2877], ["H", "2i", 0.2597, 0.9255, 0.9493], ["H", "2i", 0.4355, 0.1184, 0.5721], ["H", "2i", 0.4513, 0.399, 0.5603], ["H", "2i", 0.474, 0.9295, 0.2155], ["O", "2i", 0.3958, 0.6591, 0.463], ["N", "2i", 0.0441, 0.8895, 0.8369], ["N", "2i", 0.0815, 0.0315, 0.5087], ["N", "2i", 0.2593, 0.5663, 0.5473], ["I", "2i", 0.2641, 0.2747, 0.9882], ["F", "2i", 0.1307, 0.3282, 0.6845], ["F", "2i", 0.1941, 0.8087, 0.1541], ["F", "2i", 0.2524, 0.5913, 0.8474], ["F", "2i", 0.4238, 0.2707, 0.3186]], "relaxed_in": "r²SCAN+rVV10", "starting_structure": "a measured one from the Crystallography Open Database"}, "ground_state": {"method": "r²SCAN+rVV10", "program": "dft", "energy_above_hull_meV_per_atom": 424, "band_gap_eV": 1.88, "band_gap_with_spin_orbit_eV": 1.86, "magnetic_order": "none"}, "notes_on_the_results": {"notes": ["The conduction bands are as low at the zone-boundary point k = (0.5, 0, 0), to within 0.01 eV."]}, "run_times": {"this_property": ["HSE06 single point with band energies (54 atoms, 16 k-points, bands at 4 k-points): 54 s on 32 vCPUs (Intel Xeon).", "HSE06 single point with band energies (54 atoms, 8 k-points, bands at 1 k-point): 19 s on 16 vCPUs (AMD EPYC).", "HSE06+SOC single point with band energies (54 atoms, 8 k-points, bands at 1 k-point): 2.2 min on 32 vCPUs (Intel Xeon).", "Together these used 1.7 vCPU-hours."]}}